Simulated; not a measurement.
{"reaction": "In(nPr)3 → In(nPr)2 + nPr", "what": "Loss of nPr from tripropylindium as a radical, in the gas", "ligands": {"nPr": "propyl"}, "about": "Each species is calculated as one uncharged molecule in vacuum, in its lowest form found, whatever its form in a real solid, liquid or vapour. Molecules are chosen to fill series, and some have never been made.", "series": ["Loss of nPr from M(nPr)3 as a radical, in the gas", "Loss of X from InX3 as a radical, in the gas", "Loss of nPr from In(nPr)Z2 as a radical, in the gas"], "method": {"program": "The DFT code, in Gaussian basis sets, with all electrons and scalar relativity (X2C).", "structures": "Shapes, conformers and spins were searched with the learned potential OrbMol-v2. The lowest few of each spin were then relaxed in PBE0-D3(BJ), which also gave the harmonic vibrations. That used x2c-TZVPPall on C and H, and the energies' basis on other atoms.", "energies": "Single points on those structures, each with a search for lower electronic states, in x2c-TZVPPall (quadruple zeta from K on) with added diffuse functions, and with no counterpoise correction. Open shells are unrestricted, and so is a singlet where that lowers it. Each species has the spin that is lowest in ωB97M-V, which is the main method. ωB97M(2) is a double hybrid.", "CCSD(T)": "On restricted Hartree–Fock orbitals, in x2c-TZVPPall, plus MP2's change on going to x2c-QZVPPall with added diffuse functions. Hf to Hg instead have cc-pwCVTZ-PP and cc-pwCVQZ-PP, with core potentials. The valence is correlated, with any shells just under it, and the rest is frozen. It isn't extrapolated to a complete basis.", "thermal_terms": "An ideal gas at 1 bar, of rigid rotors with PBE0-D3(BJ)'s unscaled harmonic vibrations. The entropy of modes under about 100 cm⁻¹ is damped by Grimme's formula. Only one conformer counts, so entropies and free energies of floppy molecules are rough. All the methods share these terms, and the spin–orbit shift.", "charges_and_bond_orders": "Intrinsic charges and spin populations come from the DFT code's own form of intrinsic atomic orbitals, and bond orders are Wiberg–Mayer indices in similar orbitals.", "spin_orbit_coupling": "Its shift is that of self-consistent two-component PBE0, in a triple-zeta basis with spin–orbit core potentials on heavy atoms. A light degenerate radical has its first-order lowering instead, and a free F, Cl or Br atom has its hydride's shift plus that lowering (an atom's from the DFT code's built-in PBE atom)."}, "check_against_measurements": "This reaction counts as unchecked, as the check had too few cases like it. On 36 measured main-group bond enthalpies (nearly all to H, halogens or alkyls, and none of them to Ga or In), ωB97M-V is off by a mean of 10 kJ/mol (3.1%), and passes the marks that were set beforehand.", "check_of_the_search": "Of 139 random reactions that were searched again, with 2.5 times the effort and other random starts, 0 of 263 species and 2 of 32 saddles came out over 4 kJ/mol lower. The largest fall in a barrier was 41 kJ/mol (13%). The reaction enthalpies moved by a mean of 0.1 kJ/mol (0.04%). That leaves out 1 whose repeat hadn't ended.", "products_less_reactants": {"enthalpy_at_298_K_kJ_per_mol": {"ωB97M-V": 252.9, "PBE0-D3(BJ)": 235.7, "r²SCAN-D4": 218.2, "ωB97M(2)": 254.4, "CCSD(T)": 251.6}, "agreement": "The 5 values agree on its sign. They span 36 kJ/mol, or 14% of ωB97M-V's.", "its_parts_kJ_per_mol": {"ωB97M-V electronic energy": 265.2, "spin–orbit shift": 0.0, "PBE0-D3(BJ) zero-point energy": -14.4, "heating to 298 K": 2.2}, "PBE0-D3(BJ)_entropy_at_298_K_J_per_mol_K": 208, "ωB97M-V_Gibbs_energy_at_1_bar_kJ_per_mol": {"298 K": 191, "500 K": 146, "700 K": 102}, "D3(BJ)_dispersion's_part_of_PBE0's_value_kJ_per_mol": 14.3}, "the_broken_bond_in_PBE0-D3(BJ)": {"ligand": "nPr", "distances_Å": {"In–C": 2.183}, "bond_order": 0.83, "relaxed_force_constant_N_per_m": 172, "ligand's_intrinsic_charge_e": -0.3, "ligand's_Bader_charge_e": -0.4, "electronic_energy_to_part_the_unrelaxed_fragments_kJ_per_mol": 284, "their_relaxation_afterwards_kJ_per_mol": {"the rest": -2, "the ligand": -34}}, "ceilings_on_the_rate": {"method": "A rough ceiling, as no path was searched: the equilibrium constant, times the rate at which the two products would rejoin if every collision of hard spheres 5 Å across did so, and at most kT/h. A barrier to rejoining, a change of spin or the need to line up makes the real rate lower, perhaps by powers of ten. It's the forward rate alone, in the high-pressure limit, so a small molecule at a reactor's pressure can be far slower, and a surface far faster. The rates aren't checked against measurements, and an error of 10 kJ/mol changes one 8-fold at 300 °C. The methods share their entropies, whose error can be tenfold too, and isn't in the spread.", "200 °C": {"log10_of_the_rate_per_s": {"ωB97M-V": -7.0, "PBE0-D3(BJ)": -5.1, "r²SCAN-D4": -3.2, "ωB97M(2)": -7.2, "CCSD(T)": -6.8}, "spread_across_methods_in_powers_of_ten": 4.0, "in_ωB97M-V": {"set_by": "the products' parting", "ΔH_kJ_per_mol": 252, "log10_of_the_prefactor_of_exp(−ΔH/RT)_per_s": 20.9}}, "300 °C": {"log10_of_the_rate_per_s": {"ωB97M-V": -2.1, "PBE0-D3(BJ)": -0.5, "r²SCAN-D4": 1.1, "ωB97M(2)": -2.2, "CCSD(T)": -2.0}, "spread_across_methods_in_powers_of_ten": 3.3, "in_ωB97M-V": {"set_by": "the products' parting", "ΔH_kJ_per_mol": 252, "log10_of_the_prefactor_of_exp(−ΔH/RT)_per_s": 20.8}}, "400 °C": {"log10_of_the_rate_per_s": {"ωB97M-V": 1.4, "PBE0-D3(BJ)": 2.7, "r²SCAN-D4": 4.1, "ωB97M(2)": 1.3, "CCSD(T)": 1.5}, "spread_across_methods_in_powers_of_ten": 2.8, "in_ωB97M-V": {"set_by": "the products' parting", "ΔH_kJ_per_mol": 251, "log10_of_the_prefactor_of_exp(−ΔH/RT)_per_s": 20.8}}}, "species": [{"species": "In(nPr)3", "name": "tripropylindium", "formula": "C9H21In", "spin": "singlet", "starts_relaxed": {"by the learned potential": 48, "by DFT, until clearly higher": 2}, "in_PBE0-D3(BJ)": {"bonds_to_the_centre": [{"ligand": "nPr", "count": 3, "distances_Å": {"In–C": 2.183}, "bond_order": 0.83, "relaxed_force_constant_N_per_m": 172, "ligand's_intrinsic_charge_e": -0.3}], "angles_degrees": {"C–In–C": [120]}, "centre's_charge_e": {"intrinsic": 0.89, "Bader": 1.19}, "dipole_moment_D": 0.22, "highest_filled_level_eV": -6.38, "orbital_gap_eV": 5.6, "zero_point_energy_kJ_per_mol": 730.9, "entropy_at_298_K_J_per_mol_K": 523, "strongest_harmonic_infrared_bands_[cm⁻¹,km/mol]": [[500, 70], [3009, 95], [3019, 136], [3089, 255], [3115, 108]], "atoms_Å": "In 0.000 0.000 0.000; C -2.607 0.177 2.249; C -2.913 0.677 0.847; C -1.712 1.341 0.185; H -2.247 0.990 2.885; H -1.830 -0.596 2.234; H -3.485 -0.259 2.730; H -3.756 1.378 0.900; H -3.260 -0.162 0.235; H -1.968 1.696 -0.819; H -1.401 2.223 0.752; C 0.617 -2.876 1.795; C 0.681 -3.019 0.284; C -0.313 -2.116 -0.435; H 1.303 -3.557 2.302; H 0.880 -1.860 2.110; H -0.391 -3.082 2.165; H 1.699 -2.796 -0.053; H 0.503 -4.069 0.022; H -1.338 -2.379 -0.157; H -0.246 -2.248 -1.520; C 1.672 1.363 2.689; C 2.114 1.856 1.322; C 2.024 0.777 0.250; H 2.258 0.494 3.000; H 0.618 1.061 2.682; H 1.780 2.131 3.457; H 1.501 2.717 1.037; H 3.141 2.234 1.399; H 2.355 1.163 -0.719; H 2.689 -0.058 0.491"}}, {"species": "In(nPr)2", "name": "dipropylindium", "formula": "C6H14In", "spin": "doublet", "⟨S²⟩_in_ωB97M-V": 0.755, "starts_relaxed": {"by the learned potential": 40, "by DFT, until clearly higher": 3}, "in_PBE0-D3(BJ)": {"bonds_to_the_centre": [{"ligand": "nPr", "count": 2, "distances_Å": {"In–C": 2.222}, "bond_order": 0.84, "relaxed_force_constant_N_per_m": 138, "ligand's_intrinsic_charge_e": -0.27}], "angles_degrees": {"C–In–C": [117]}, "centre's_charge_e": {"intrinsic": 0.54, "Bader": 0.73}, "centre's_intrinsic_spin_population": 0.7, "dipole_moment_D": 0.58, "highest_filled_level_eV": -4.72, "orbital_gap_eV": 2.58, "zero_point_energy_kJ_per_mol": 484.8, "entropy_at_298_K_J_per_mol_K": 444, "strongest_harmonic_infrared_bands_[cm⁻¹,km/mol]": [[3003, 67], [3029, 42], [3048, 49], [3090, 81], [3118, 69]], "atoms_Å": "In 0.000 0.000 0.000; C 1.921 -2.916 -0.111; C 1.478 -2.447 1.264; C 0.087 -1.829 1.259; H 1.212 -3.638 -0.524; H 1.986 -2.081 -0.816; H 2.904 -3.391 -0.082; H 1.506 -3.301 1.954; H 2.208 -1.730 1.654; H -0.226 -1.521 2.261; H -0.661 -2.536 0.892; C 2.265 0.544 -2.643; C 2.153 1.669 -1.628; C 1.881 1.168 -0.221; H 2.502 0.916 -3.642; H 1.325 -0.013 -2.717; H 3.046 -0.166 -2.357; H 3.082 2.254 -1.647; H 1.361 2.357 -1.939; H 1.811 1.993 0.494; H 2.683 0.505 0.122"}}, {"species": "nPr", "name": "propyl radical", "formula": "C3H7", "smiles": "[CH2]CC", "spin": "doublet", "⟨S²⟩_in_ωB97M-V": 0.753}], "run_times": ["search over shapes, conformers and spins, with the learned potential OrbMol-v2, 3 runs (10 to 31 atoms): 22 to 366 s each on 4 vCPUs (AMD EPYC).", "PBE0-D3(BJ) relaxations and vibrations, in the DFT code (31 atoms): 320 s on 16 vCPUs (AMD EPYC).", "single points in four functionals, with PBE0's charges and bond orders, in the DFT code (31 atoms): 164 s on 16 vCPUs (AMD EPYC).", "PBE0-D3(BJ) relaxations and vibrations, in the DFT code (21 atoms): 533 s on 8 vCPUs (AMD EPYC).", "single points in four functionals, with PBE0's charges and bond orders, in the DFT code (21 atoms): 217 s on 8 vCPUs (AMD EPYC).", "PBE0-D3(BJ) relaxations and vibrations, in the DFT code (10 atoms): 15 s on 4 vCPUs (AMD EPYC).", "single points in four functionals, with PBE0's charges and bond orders, in the DFT code (10 atoms): 35 s on 4 vCPUs (AMD EPYC).", "PBE0 single points without and with spin–orbit coupling, in the DFT code, 2 runs (21 to 31 atoms): 33 to 109 s each on 8 vCPUs (AMD EPYC).", "CCSD(T) in a triple-zeta basis, and MP2 in a quadruple-zeta one, in the DFT code (31 atoms): 41 s on one H200.", "CCSD(T) in a triple-zeta basis, and MP2 in a quadruple-zeta one, in the DFT code (21 atoms): 2,014 s on 32 vCPUs (Intel Xeon).", "PBE0 single points without and with spin–orbit coupling, in the DFT code (10 atoms): 13 s on 4 vCPUs (AMD EPYC).", "CCSD(T) in a triple-zeta basis, and MP2 in a quadruple-zeta one, in the DFT code (10 atoms): 22 s on 8 vCPUs (AMD EPYC).", "PBE0-D3(BJ) single points of the two unrelaxed fragments, in the DFT code (21 atoms): 14 s on 8 vCPUs (AMD EPYC)."]}